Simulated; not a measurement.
{"about": "The threshold displacement energy is the least kinetic energy that one atom of a crystal has to be given for a defect to be left behind. It decides which ions and electrons damage the crystal in plasma etching, ion implantation and electron microscopy, and it depends strongly on the direction of the kick.", "case": "O, bonded to 2 Si, in Si2N2O (sinoite structure), kicked in one direction (about 3° off [0 −1 0], 100° from pointing at a bonded neighbour)", "series": ["Displacing O, bonded to 2 Si, in Si2N2O (sinoite structure), as the kick's direction (indexed in axes of about 8.9, 5.5 and 4.8 Å) changes", "Displacing an atom Z, bonded to 2 A, in crystals A2X2Z of the sinoite structure, with the kick's direction fixed (about 3° off [0 −1 0], 100° from pointing at a bonded neighbour), as the crystal changes"], "method": "Born–Oppenheimer molecular dynamics in r²SCAN, in VASP (plane waves to 400 eV, the PAW files Si_GW, N_GW_new, O_GW_new, the Γ point alone, no spin, and Gaussian smearing of 0.1 eV), in a cell of 200 atoms at the lattice constants of r²SCAN. One atom of the relaxed crystal is given the kick, and our own velocity Verlet integrator moves the atoms on VASP's forces. Friction on the half of the atoms that lie farthest from the kick stands in for the rest of the crystal. A trajectory ends once every atom is back on a site of its own element, though not necessarily its first one, or once the damage has stopped changing. What is left is then relaxed, and counts as damage if an atom is still out of place and the cell lies over 0.5 eV above the perfect one. The kick is raised in strides of 20%, or more while no atom gets far, and the first stride that leaves damage is halved. Where an atom first went over 1.8 bonds and came back, at under two thirds of the threshold, the kicks 9.5% on either side are tried too.", "limits": "The nuclei are classical and start at rest, with no thermal or zero-point motion, which would blur the threshold. The electrons stay in their lowest state without spin, so excited states and doping play no part. The cell as a whole is neutral, though a vacancy and an interstitial in it can take opposite charges. Damage counts as lasting if it's still there at the end, however small the barrier to its healing, so much of it may not survive at room temperature. A stronger kick doesn't always leave more damage, and a narrow window of damage can be missed between the kicks that were tried, or below them.", "tests_of_the_method": "The cell's size, the friction and the rules for ending a trajectory were tested without DFT, on 180 thresholds in eight classical models of Si, diamond, SiC, GaN, CdTe, quartz and MgO, against longer runs in cells of about 4,000 atoms with no friction, and with the damage relaxed in both. Of the thresholds for any damage, 60% were the same and 86% within 20%, but 8% differed by over a factor of 1.5, and those for a vacancy and an interstitial did about as well. In the same models a search in steps of 9.5% found a lower window of damage in a tenth of the cases, a median 30% lower. The PAW files' errors at short range are from two free atoms' energy in r²SCAN, in VASP at 400 eV, less that with all electrons, in PySCF. Of 24 relaxed vacancy–interstitial pairs that were drawn at random (in Al2O3, AlN, GaAs, Ge, MgO, Si3N4, SiC, SiGe, SiO2), and run for 0.5 ps at about 250 K, 24 lasted. ", "lab_check": "In oxides this method missed its check against measurements. It sets r²SCAN's least threshold for a vacancy and an interstitial, over 10 to 16 directions, against one study's least threshold for each atom, as measured by irradiation with electrons: Al in Al2O3, 16.4 against 18 eV (−9%, Radiation Effects 74, 181 (1983)); O in Al2O3, 21.6 against 76 eV (−72%, Radiation Effects 74, 181 (1983)); O in MgO, 19.7 against 49 eV (−60%, J. Chem. Phys. 90, 807 (1989)). Other measurements for O in Al2O3 run from 40 to 90 eV. The median error is 60%, against a pass mark of 25%. Of the 3 pairs whose measured values differ by a factor of 1.5 or more, 3 are in the right order, against a mark of 80%, and the error in their log ratios is 81% of those ratios' size, against a mark of 50%. That is 3 of the 6 atoms that were planned, and the rest were left out for their cost and their little use in chips. Our damage may be among any element and has to last only a picosecond or less, whereas a measurement is put down to one element, and sees only defects that last far longer. The cause of the miss isn't known. These lowest pairs were each run for 0.5 ps at about 280 K and at 890 K. That of O in Al2O3 healed in one of its two runs, but the next lowest, at 23.7 eV, lasted, as did the other two.", "crystal_in_r²SCAN": {"name": "Si2N2O (sinoite structure)", "axes_in_which_directions_are_indexed_Å": {"a": [8.882, 0.0, 0.0], "b": [0.0, 5.493, 0.0], "c": [0.0, 0.0, 4.853]}, "volume_per_atom_Å³": 11.84, "masses_Da": {"Si": 28.08, "N": 14.01, "O": 16.0}, "shortest_distance_between_the_supercell's_images_Å": 14.3, "the_struck_atom's_bonds_Å": {"Si": [1.63, 1.63]}, "the_struck_atom's_Bader_charge": -1.63, "mean_Bader_charges": {"Si": 3.12, "N": -2.3, "O": -1.63}}, "direction": {"name": "about 3° off [0 −1 0], 100° from pointing at a bonded neighbour", "unit_vector": [-0.049, -0.999, 0.019], "atoms_near_its_line": []}, "threshold_displacement_energy_in_r²SCAN": {"for_any_lasting_damage": {"eV": 12.5, "between_eV": [11.9, 13.1]}, "for_a_vacancy_and_an_interstitial": {"eV": 12.5, "between_eV": [11.9, 13.1]}, "about": "Each is the middle of the two kicks that it lies between. The second needs an empty site: one that is left over when as many sites as possible are each given an atom of their own, within 0.8 of their shortest bond, or 0.65 for an atom of another element that has a nearer site. In this open network, an atom with up to four neighbours also fills its first site while it keeps half of them, and has no bond to its own element. And a left-over site with up to four neighbours counts as empty only if the changes in all the atoms' coordination numbers, taken without sign and with 2 more for each bond between anions, add up to more than its own number of neighbours. Otherwise the network is taken to have only switched bonds. The second is usually sought up to three times the first, or 153 eV. The first also counts switched bonds and swapped atoms, if they cost over 0.5 eV. Either counts damage among any of the crystal's elements, and not only the struck one."}, "kicks_tried_in_r²SCAN": [{"kick_eV": 11.9, "outcome": "no damage: the crystal healed", "farthest_move_of_the_struck_atom_Å": 2.28, "most_kinetic_energy_of_another_atom_eV": 1.8, "fs": 155, "steps": 79, "drift_in_energy_as_percent_of_the_kick": 1.8}, {"kick_eV": 13.1, "outcome": "damage (empty sites: 1 O; atoms between sites or sharing one: 1 O)", "farthest_move_of_the_struck_atom_Å": 3.69, "most_kinetic_energy_of_another_atom_eV": 1.8, "stored_energy_eV": 7.42, "fs": 275, "steps": 101, "drift_in_energy_as_percent_of_the_kick": 0.6}, {"kick_eV": 14.3, "outcome": "damage (empty sites: 1 O; atoms between sites or sharing one: 1 O)", "farthest_move_of_the_struck_atom_Å": 4.36, "most_kinetic_energy_of_another_atom_eV": 1.4, "stored_energy_eV": 7.41, "fs": 239, "steps": 98, "drift_in_energy_as_percent_of_the_kick": 3.0}], "course_of_the_weakest_damaging_kick_in_r²SCAN": {"kick_eV": 13.1, "columns": ["fs", "the struck atom's distance from its site, Å", "its kinetic energy, eV", "the cell's potential energy, eV"], "rows": [[2.68, 0.34, 12.59, 0.51], [4.48, 0.55, 11.69, 1.4], [6.29, 0.76, 10.45, 2.58], [8.17, 0.97, 9.03, 3.9], [12.26, 1.36, 6.25, 6.33], [18.45, 1.82, 3.56, 8.74], [28.56, 2.34, 1.22, 11.23], [41.89, 2.72, 0.86, 11.18], [61.75, 3.33, 0.35, 10.42], [93.11, 3.64, 0.16, 10.45], [141.5, 3.23, 0.28, 10.07], [208.17, 2.93, 0.24, 9.58]], "highest_potential_energy": {"eV": 11.73, "as_percent_of_the_kick": 90, "fs": 35.7, "the_struck_atom's_distance_from_its_site_Å": 2.56}, "most_kinetic_energy_of_another_atom": {"element": "N", "eV": 1.77, "fs": 65.8}, "closest_approaches_Å": {"N–N": 2.55, "N–O": 1.18, "N–Si": 1.66, "O–O": 2.26, "O–Si": 1.54, "Si–Si": 2.46}, "error_of_the_PAW_files_for_two_free_atoms_that_close_as_percent_of_the_kick": {"N–O": 1.1, "N–Si": 0.2, "O–Si": 0.4}}, "what_it_leaves_in_r²SCAN": {"kick_eV": 13.1, "the_struck_atom_ends": "between sites, 3.1 Å from its start", "empty_sites": [{"element": "O", "from_the_struck_atom's_site_Å": 0.0}], "atoms_out_of_place": 1, "those_atoms": [{"atom": "the struck O (number 8)", "moved_Å": 3.1, "nearest_site": "N", "from_that_site_Å": 1.41, "from_the_nearest_empty_site_or_its_periodic_image_Å": 3.1, "neighbours_Å": [["N", 1.5], ["Si", 1.84]]}], "atoms_that_took_a_like_atom's_site": 0, "stored_energy_eV": 7.42, "stored_as_percent_of_the_kick": 57}, "energies_by_method": {"about": "Single points in VASP, without spin, on the r²SCAN structures from the kick of 13.1 eV, each less the perfect cell's energy in the same method. They show how far the methods agree on the energies behind the threshold, and aren't thresholds themselves.", "potential_energy_of_its_highest_frame": {"r²SCAN": {"eV": 11.73}, "PBEsol": {"eV": 10.73, "percent_over_r²SCAN": -8.5}, "RPBE": {"eV": 10.52, "percent_over_r²SCAN": -10.3}, "HSE06": {"eV": 12.19, "percent_over_r²SCAN": 3.9}, "with_other_settings": {"r²SCAN on four k-points": {"eV": 11.74, "percent_over_r²SCAN": 0.0}}, "the_methods_agree_on_its_sign": true}, "energy_stored_in_the_relaxed_damage": {"r²SCAN": {"eV": 7.42}, "PBEsol": {"eV": 6.73, "percent_over_r²SCAN": -9.3}, "RPBE": {"eV": 6.7, "percent_over_r²SCAN": -9.7}, "HSE06": {"eV": 7.4, "percent_over_r²SCAN": -0.3}, "with_other_settings": {"r²SCAN on four k-points": {"eV": 7.43, "percent_over_r²SCAN": 0.1}}, "the_methods_agree_on_its_sign": true}, "spin": "In r²SCAN, a start from parallel moments on the atoms around the damage finds no lower state with spin."}, "projectiles_from_r²SCAN's_threshold_for_any_damage": {"about": "The least energy with which each could hand a free atom of this element 12.5 eV, in one head-on collision. These aren't a real ion's thresholds: it loses energy on its way in and pushes on several atoms at once, but in a compound can hand on more by way of another element's atom.", "ions_eV": {"H": 56.0, "He": 19.5, "B": 13.0, "F": 12.6, "Ar": 15.3, "As": 21.6, "Xe": 32.3}, "electron_keV": 84.2}, "structures": {"about": "Lengths are in Å, positions are Cartesian, and atoms are counted from 0.", "primitive_cell": {"symbols": ["Si", "Si", "Si", "Si", "N", "N", "N", "N", "O", "O"], "cell": [[4.4412, -2.7465, 0.0], [4.4412, 2.7465, 0.0], [0.0, 0.0, 4.8528]], "positions": [[1.5688, -0.8306, 0.0012], [7.3137, 0.8306, 2.4276], [7.3137, -0.8306, 0.0012], [1.5688, 0.8306, 2.4276], [1.9322, -0.6825, 1.6759], [6.9502, 0.6825, 4.1023], [6.9502, -0.6825, 1.6759], [1.9322, 0.6825, 4.1023], [4.4412, 1.5741, 4.5989], [4.4412, -1.5741, 2.1725]]}, "struck_atom_of_the_primitive_cell": 8, "supercell_in_primitive_vectors": [[2, 0, 2], [-2, -1, 1], [2, -2, -2]], "struck_atom_of_the_supercell": {"number": 8, "starts_at": [-4.442, 1.572, 9.448]}, "supercell_after_the_kick_of_13.1_eV": {"symbols": ["Si", "Si", "Si", "Si", "N", "N", "N", "N", "O", "O", "Si", "Si", "Si", "Si", "N", "N", "N", "N", "O", "O", "Si", "Si", "Si", "Si", "N", "N", "N", "N", "O", "O", "Si", "Si", "Si", "Si", "N", "N", "N", "N", "O", "O", "Si", "Si", "Si", "Si", "N", "N", "N", "N", "O", "O", "Si", "Si", "Si", "Si", "N", "N", "N", "N", "O", "O", "Si", "Si", "Si", "Si", "N", "N", "N", "N", "O", "O", "Si", "Si", "Si", "Si", "N", "N", "N", "N", "O", "O", "Si", "Si", "Si", "Si", "N", "N", "N", "N", "O", "O", "Si", "Si", "Si", "Si", "N", "N", "N", "N", "O", "O", "Si", "Si", "Si", "Si", "N", "N", "N", "N", "O", "O", "Si", "Si", "Si", "Si", "N", "N", "N", "N", "O", "O", "Si", "Si", "Si", "Si", "N", "N", "N", "N", "O", "O", "Si", "Si", "Si", "Si", "N", "N", "N", "N", "O", "O", "Si", "Si", "Si", "Si", "N", "N", "N", "N", "O", "O", "Si", "Si", "Si", "Si", "N", "N", "N", "N", "O", "O", "Si", "Si", "Si", "Si", "N", "N", "N", "N", "O", "O", "Si", "Si", "Si", "Si", "N", "N", "N", "N", "O", "O", "Si", "Si", "Si", "Si", "N", "N", "N", "N", "O", "O", "Si", "Si", "Si", "Si", "N", "N", "N", "N", "O", "O"], "cell": [[8.8825, -5.4931, 9.7056], [-13.3237, 2.7465, 4.8528], [0.0, -10.9861, -9.7056]], "positions": [[-7.33, -0.82, 4.83], [-1.65, 0.84, 7.31], [-1.57, -0.83, 4.85], [-7.25, 0.85, 7.3], [-6.94, -0.67, 6.5], [-2.17, 0.68, 8.95], [-1.95, -0.68, 6.53], [-6.76, 0.72, 8.94], [-5.4, -1.36, 9.7], [-4.43, -1.62, 6.99], [-7.29, -6.35, -0.01], [-1.55, -4.67, 2.43], [-1.6, -6.36, 0.0], [-7.33, -4.68, 2.41], [-6.95, -6.19, 1.67], [-1.93, -4.82, 4.1], [-1.91, -6.19, 1.68], [-6.96, -4.83, 4.08], [-4.45, -3.92, 4.6], [-4.43, -7.0, 2.21], [-2.86, -3.59, 0.0], [2.92, -1.91, 2.45], [2.87, -3.58, 0.0], [-2.87, -1.93, 2.43], [-2.49, -3.44, 1.68], [2.54, -2.06, 4.12], [2.54, -3.42, 1.68], [-2.52, -2.06, 4.11], [0.0, -1.18, 4.59], [0.03, -4.31, 2.22], [-2.87, -3.58, 4.85], [2.88, -1.88, 7.29], [2.99, -3.55, 4.86], [-2.86, -1.94, 7.27], [-2.49, -3.45, 6.52], [2.44, -2.05, 8.95], [2.58, -3.42, 6.54], [-2.5, -2.09, 8.94], [-0.07, -1.05, 9.44], [0.03, -4.29, 7.02], [-2.87, -3.59, 9.7], [2.86, -1.9, 12.12], [2.85, -3.56, 9.71], [-2.89, -1.92, 12.17], [-2.55, -3.43, 11.39], [2.52, -2.05, 13.8], [2.48, -3.42, 11.38], [-2.47, -2.08, 13.82], [0.0, -1.18, 14.29], [-0.02, -4.31, 11.87], [1.58, -0.83, 0.02], [7.33, 0.85, 2.41], [7.32, -0.82, -0.02], [1.58, 0.83, 2.43], [1.97, -0.69, 1.69], [7.04, 0.69, 4.1], [6.99, -0.67, 1.66], [1.93, 0.68, 4.11], [4.46, 1.55, 4.6], [4.5, -1.56, 2.24], [-2.89, -9.07, -4.87], [2.85, -7.42, -2.43], [2.88, -9.08, -4.85], [-2.89, -7.4, -2.44], [-2.56, -8.92, -3.19], [2.5, -7.55, -0.75], [2.47, -8.93, -3.18], [-2.6, -7.56, -0.75], [-0.02, -6.7, -0.27], [-0.06, -9.8, -2.58], [-3.15, -9.06, 0.01], [2.86, -7.41, 2.42], [2.86, -9.07, 0.0], [-2.87, -7.4, 2.44], [-2.61, -8.93, 1.68], [2.53, -7.56, 4.1], [2.47, -8.92, 1.67], [-2.47, -7.56, 4.11], [0.04, -6.62, 4.58], [-0.05, -9.8, 2.15], [-2.86, -9.07, 4.86], [2.88, -7.41, 7.28], [2.87, -9.07, 4.85], [-2.86, -7.41, 7.28], [-2.5, -8.92, 6.53], [2.51, -7.56, 8.96], [2.52, -8.92, 6.53], [-2.51, -7.56, 8.96], [0.0, -6.68, 9.44], [0.01, -9.79, 7.03], [1.57, -6.33, -4.85], [7.31, -4.67, -2.44], [7.31, -6.33, -4.85], [1.56, -4.66, -2.42], [1.91, -6.18, -3.17], [6.94, -4.81, -0.76], [6.93, -6.18, -3.18], [1.91, -4.81, -0.74], [4.43, -3.93, -0.27], [4.42, -7.09, -2.7], [1.54, -6.33, 0.0], [7.33, -4.68, 2.3], [7.3, -6.34, -0.04], [1.61, -4.65, 2.45], [1.92, -6.17, 1.68], [6.95, -4.9, 4.02], [6.92, -6.2, 1.64], [2.04, -4.8, 4.11], [4.58, -3.79, 4.58], [4.43, -7.09, 2.15], [1.61, -6.3, 4.85], [7.29, -4.64, 7.29], [7.33, -6.41, 4.87], [1.61, -4.64, 7.27], [1.96, -6.17, 6.53], [6.9, -4.83, 8.97], [6.96, -6.17, 6.52], [1.93, -4.81, 8.95], [4.42, -3.86, 9.46], [4.45, -7.05, 7.05], [1.57, -6.32, 9.7], [7.32, -4.67, 12.13], [7.31, -6.32, 9.72], [1.55, -4.65, 12.12], [1.93, -6.17, 11.38], [6.96, -4.8, 13.81], [6.94, -6.18, 11.39], [1.91, -4.8, 13.8], [4.43, -3.94, 14.24], [4.44, -7.09, 11.87], [6.19, -3.5, 4.92], [11.7, -1.91, 7.26], [11.66, -3.55, 4.85], [6.0, -1.87, 7.31], [6.27, -3.42, 6.63], [11.38, -2.07, 8.95], [11.34, -3.43, 6.53], [6.38, -2.05, 8.98], [8.89, -1.14, 9.46], [8.87, -4.28, 7.21], [1.57, -11.82, -4.85], [7.33, -10.15, -2.42], [7.57, -11.79, -4.84], [1.52, -10.15, -2.42], [1.89, -11.66, -3.17], [6.94, -10.31, -0.75], [7.03, -11.68, -3.17], [1.92, -10.3, -0.75], [4.43, -9.41, -0.25], [4.44, -12.44, -2.62], [1.52, -11.79, 0.0], [7.33, -10.16, 2.43], [7.32, -11.81, 0.02], [1.52, -10.15, 2.42], [1.89, -11.66, 1.68], [6.97, -10.31, 4.11], [6.96, -11.67, 1.69], [1.9, -10.29, 4.1], [4.43, -9.45, 4.58], [4.43, -12.55, 2.15], [1.56, -11.81, 4.85], [7.32, -10.16, 7.28], [7.32, -11.83, 4.85], [1.57, -10.15, 7.28], [1.92, -11.67, 6.53], [6.94, -10.32, 8.95], [6.98, -11.68, 6.53], [1.94, -10.31, 8.96], [4.44, -9.4, 9.46], [4.45, -12.5, 6.97], [6.0, -9.08, -0.01], [11.79, -7.41, 2.43], [11.79, -9.07, 0.0], [6.0, -7.44, 2.41], [6.38, -8.94, 1.67], [11.41, -7.56, 4.1], [11.43, -8.93, 1.68], [6.35, -7.58, 4.09], [8.89, -6.72, 4.57], [8.9, -9.81, 2.16], [5.99, -9.1, 4.85], [11.74, -7.41, 7.28], [11.76, -9.08, 4.86], [6.02, -7.41, 7.29], [6.37, -8.93, 6.53], [11.38, -7.57, 8.96], [11.39, -8.93, 6.53], [6.4, -7.57, 8.96], [8.89, -6.64, 9.48], [8.88, -9.78, 7.03], [6.0, -14.55, 0.01], [11.77, -12.9, 2.43], [11.76, -14.56, 0.0], [6.0, -12.9, 2.42], [6.37, -14.42, 1.68], [11.41, -13.05, 4.11], [11.41, -14.41, 1.68], [6.36, -13.04, 4.1], [8.89, -12.18, 4.57], [8.89, -15.33, 2.16]]}}, "run_times": ["r²SCAN relaxation of the crystal's own cell in VASP (10 atoms): 422 s on 16 vCPUs (Intel Xeon).", "r²SCAN relaxation in VASP (200 atoms): 617 s on 32 vCPUs (Intel Xeon).", "a leg of a r²SCAN trajectory in VASP, 6 runs (200 atoms): 2,117 to 3,702 s each on 32 vCPUs (AMD EPYC, Intel Xeon).", "r²SCAN relaxation after a trajectory, in VASP, 2 runs (200 atoms): 545 to 781 s each on 32 vCPUs (AMD EPYC, Intel Xeon).", "single points in VASP (r²SCAN, PBEsol, RPBE), 3 runs (200 atoms): 271 to 350 s each on 32 vCPUs (AMD EPYC, Intel Xeon).", "single point in VASP (r²SCAN), 4 runs (200 atoms): 429 to 843 s each on 32 vCPUs (AMD EPYC, Intel Xeon).", "single points in VASP (r²SCAN, HSE06), 3 runs (200 atoms): 1,570 to 2,176 s each on 32 vCPUs (AMD EPYC, Intel Xeon).", "r²SCAN single point in VASP, with Bader's charges by critic2 (200 atoms): 233 s on 32 vCPUs (AMD EPYC)."]}